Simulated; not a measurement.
{"formula": "CuInSiS4", "space_group": "I-4", "property": "infrared spectrum", "method": {"name": "r²SCAN, from the harmonic vibrations at Γ and the Born charges", "program": "dft", "known_error": "In our tests of r²SCAN on 200 measured infrared and Raman lines of 41 crystals, half of the frequencies were within 1.6% and nine in ten within 7%, soft ones worst, but no intensity was compared with a measurement."}, "notes": ["By symmetry, the optical modes are 3A, seen in Raman spectra alone; and 5B + 5E, seen in both Raman and infrared spectra.", "Only a few kinds of bond are examined in naming a mode's motion, so it may also stretch others.", "The lines are at their harmonic, transverse frequencies. Stability away from Γ wasn't calculated. Intensities are areas, averaged over directions and for a mole of the formula as it's written. A relative one has the largest as 100, and is null where symmetry forbids the line. Brackets give the direction of the field that is absorbed. Only the main shares of the kinetic energy are given.", "The remaining notes are on the crystal's structure and ground state.", "r²SCAN puts Cu's and Ag's filled d levels too high, so such a compound's gap is typically 0.6 to 1.1 eV too narrow, and can close."], "values": {"infrared_active_lines": 10, "strongest_line_cm-1": 521, "its_intensity_km_per_mol": 847, "total_intensity_km_per_mol": 2309, "highest_polar_longitudinal_frequency_cm-1": 543, "lines": [{"frequency_cm-1": 85, "symmetry": "E (⊥ c)", "relative_intensity": 3, "raman_active": true, "kinetic_energy": "Cu 41%, S 40%, In 17%"}, {"frequency_cm-1": 89, "symmetry": "B (∥ c)", "relative_intensity": 2, "raman_active": true, "kinetic_energy": "Cu 49%, In 42%"}, {"frequency_cm-1": 128, "symmetry": "E (⊥ c)", "relative_intensity": 7, "raman_active": true, "kinetic_energy": "S 32%, In 29%, Cu 24%"}, {"frequency_cm-1": 193, "symmetry": "B (∥ c)", "relative_intensity": 18, "raman_active": true, "kinetic_energy": "S 52%, Cu 30%, In 15%"}, {"frequency_cm-1": 215, "symmetry": "A", "relative_intensity": null, "raman_active": true, "kinetic_energy": "S 100%"}, {"frequency_cm-1": 232, "symmetry": "E (⊥ c)", "relative_intensity": 4, "raman_active": true, "kinetic_energy": "S 69%"}, {"frequency_cm-1": 235, "symmetry": "B (∥ c)", "relative_intensity": 1, "raman_active": true, "kinetic_energy": "S 68%, Si 30%"}, {"frequency_cm-1": 295, "symmetry": "A", "relative_intensity": null, "raman_active": true, "kinetic_energy": "S 100%"}, {"frequency_cm-1": 326, "symmetry": "E (⊥ c)", "relative_intensity": 48, "raman_active": true, "kinetic_energy": "S 84%"}, {"frequency_cm-1": 343, "symmetry": "B (∥ c)", "relative_intensity": 11, "raman_active": true, "kinetic_energy": "S 92%"}, {"frequency_cm-1": 393, "symmetry": "A", "relative_intensity": null, "raman_active": true, "kinetic_energy": "S 100%"}, {"frequency_cm-1": 469, "symmetry": "B (∥ c)", "relative_intensity": 77, "raman_active": true, "kinetic_energy": "Si 59%, S 41%", "motion": "stretches Si–S"}, {"frequency_cm-1": 521, "symmetry": "E (⊥ c)", "relative_intensity": 100, "raman_active": true, "kinetic_energy": "Si 63%, S 37%", "motion": "stretches Si–S"}]}, "structure": {"cell": {"a": 5.597, "c": 9.74}, "sites": [["Cu", "2a", 0, 0, 0], ["In", "2b", 0, 0, 0.5], ["Si", "2c", 0, 0.5, 0.25], ["S", "8g", 0.2167, 0.2547, 0.1375]], "relaxed_in": "r²SCAN", "starting_structure": "a calculated one, made by putting other elements into a structure from the Materials Project or the Crystallography Open Database and relaxing it with the learned potential PET-OMat"}, "ground_state": {"method": "r²SCAN", "program": "dft", "energy_above_hull_meV_per_atom": 0, "magnetic_order": "none"}, "notes_on_the_results": {"notes": ["The Born charges, as means over directions and each element's atoms, are 0.68 for Cu, 3.00 for In, 2.88 for Si and −1.64 for S. A line's dipole needn't follow from the mean Born charges, since their principal values run from −2.61 to −0.94 for S."]}, "run_times": {"this_property": ["r²SCAN DFPT Γ-point phonons, permittivity and Born charges with their ground state (7 atoms, 5×5×5 k-mesh, further k-points of its own for the field's response): 25 s on 16 vCPUs (AMD EPYC)."]}}